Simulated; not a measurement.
{"formula": "Ag(NH3)Br", "space_group": "P2_1/m", "property": "relaxed structure and formation energy", "method": {"name": "r²SCAN+rVV10", "program": "dft", "known_error": "On layered crystals in our tests, it missed measured formation enthalpies by 0.08 eV per atom and volumes by 1.9% on average. Its competing phases and elements may have used any of our builds. Put on one zero, their energies agreed within 0.13 meV per atom in nine of ten, but about one magnetic run in fifty ended in another state."}, "notes": ["The hull is built from a list of measured and predicted phases of these elements, in the same method. Most of those were relaxed by a learned potential and then loosely by DFT, which in a few left the potential's cell as it was.", "In our tests the cohesive energies of 22 transition metals missed by 0.4 eV per atom on average, and a compound carries its elements' errors in proportion.", "The formation energy leaves out zero-point energy, which matters with so much hydrogen, and in our tests those of compounds rich in N–H bonds lay 0.06 to 0.19 eV per atom below their measured enthalpies.", "A label such as H1 counts that element's sites, in the structure's order.", "The formation energy is relative to fcc Ag, N₂ molecules, H₂ molecules and solid Br₂.", "Our list of phases has no other structure of this formula, so none was compared.", "r²SCAN+rVV10 puts Cu's and Ag's filled d levels too high, so such a compound's gap is typically 0.6 to 1.1 eV too narrow, and can close."], "values": {"formation_energy_eV_per_atom": -0.424, "energy_above_hull_meV_per_atom": 64, "cohesive_energy_eV_per_atom": 3.17, "band_gap_eV": 2.67, "gap_is_direct": false, "least_direct_gap_eV": 2.92, "density_g_per_cm3": 4.24, "volume_Å3_per_atom": 13.35, "magnetic_order": "none", "dimensions_of_bonding": 2, "is_polar": false, "nearest_neighbours_Å": {"N–H": 1.02, "Ag–N": 2.19, "Ag–Br": 2.55}, "neighbours": {"Ag": "1 N at 2.19 Å, 4 Br (1 at 2.55, 1 at 2.99 and 2 at 3.40 Å) and 2 Ag at 3.16 Å [distorted AgNBr₄ trigonal bipyramid]", "N": "3 H at 1.02 Å and 1 Ag at 2.19 Å", "H1": "1 N at 1.02 Å, facing 1 Br at 2.62 Å (N–H···Br 174°)", "H2": "1 N at 1.02 Å, facing 1 Br at 2.55 Å (N–H···Br 162°)", "Br": "4 Ag (1 at 2.55, 1 at 2.99 and 2 at 3.40 Å, the nearest two 97° apart)"}, "lowest_mixture_of_other_formulas": [{"formula": "NH4Br", "space_group": "P-43m", "share_of_atoms": 0.75, "formation_energy_eV_per_atom": -0.6, "structure_is_from": "the Materials Project"}, {"formula": "Ag", "share_of_atoms": 0.125}, {"formula": "AgBr", "space_group": "Fm-3m", "share_of_atoms": 0.083, "formation_energy_eV_per_atom": -0.436, "structure_is_from": "the Materials Project"}, {"formula": "N2", "space_group": "P4_2/mnm", "share_of_atoms": 0.042, "formation_energy_eV_per_atom": -0.047, "structure_is_from": "the Materials Project"}], "energy_above_that_mixture_meV_per_atom": 64}, "measured": ["Measured at 100 K: a = 4.193 Å, b = 5.873 Å, c = 6.757 Å and β = 97.55° (Chippindale et al., Chemical Communications, 2008; COD 7103195). The relaxed volume is 2.8% smaller. In the measured cell, the relaxed fractional coordinates put every atom but H within 0.09 Å of its measured place, and every H within 0.23 Å. A measured place of H is often rough, above all where it was found with X-rays, which hardly see H and put it too near the atom that it is bonded to.", "Measured: volume 13.75 Å³/atom (100 K, diffraction)."], "structure": {"cell": {"a": 4.172, "b": 5.734, "c": 6.741, "beta": 96.37}, "sites": [["Ag", "2e", 0.1591, 0.25, 0.0269], ["N", "2e", 0.9575, 0.25, 0.3127], ["H", "2e", 0.1343, 0.25, 0.4298], ["H", "4f", 0.1835, 0.607, 0.674], ["Br", "2e", 0.5394, 0.25, 0.7561]], "relaxed_in": "r²SCAN+rVV10", "before_relaxation": {"source": "a measured one from the Crystallography Open Database", "space_group": "P2_1/m", "cell": {"a": 4.193, "b": 5.873, "c": 6.757, "beta": 97.55}, "sites": [["Ag", "2e", 0.1674, 0.25, 0.0332], ["N", "2e", 0.9612, 0.25, 0.315], ["H", "2e", 0.105, 0.25, 0.416], ["H", "4f", 0.144, 0.626, 0.686], ["Br", "2e", 0.5431, 0.25, 0.7682]]}}, "notes_on_the_results": {"notes": ["DFT reaches this structure both by itself and after a learned potential has taken the relaxation's first steps. No distortion of lower symmetry was looked for, except any that an order of spins or orbitals brings, so the crystal may be unstable against one.", "Through its 1 N and 4 Br, Ag shares edges with 4 Ag, and corners with 4 Ag (Ag–Br–Ag 97 to 115°).", "The strongest bonds, judged by their lengths, form layers, and the shortest contact between those is H–H at 2.62 Å. Between atoms other than H it is N–Br at 3.62 Å.", "No moments survive from a start with parallel spins.", "The band gap is indirect, from a point near k = (0.11, 0.39, −0.26) to Γ. The least direct gap lies at Γ. Here k is in the reciprocal axes of the conventional cell."]}, "run_times": {"relaxation_and_ground_state": ["r²SCAN+rVV10 single point, 2 runs (12 atoms, spin-polarised): 11 s (54 k-points) and 11 s (60 k-points) on 4 vCPUs (AMD EPYC).", "r²SCAN+rVV10 relaxation, 2 runs (12 atoms): 7 s (270 k-points, 2 steps) and 9 s (54 k-points, 10 steps) on 16 vCPUs (AMD EPYC).", "r²SCAN+rVV10 relaxation, 2 runs (12 atoms, 40 k-points, 7 steps): 10 to 13 s each on 4 vCPUs (AMD EPYC).", "r²SCAN+rVV10 single point with band energies (12 atoms, 60 k-points, bands at 128 k-points): 7 s on 16 vCPUs (AMD EPYC).", "r²SCAN+rVV10 single point with band energies, 2 runs (12 atoms, 60 k-points): 9 s (bands at 20 k-points) and 9 s (bands at 15 k-points) on 4 vCPUs (AMD EPYC).", "Together these used 10 vCPU-minutes."]}}